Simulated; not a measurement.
{"formula": "Zr2RuZn", "space_group": "P4/mmm", "property": "optical response and colour of a metal", "method": {"name": "r²SCAN", "program": "dft", "known_error": "In our tests on 21 metals, its reflectance near 633 nm missed the measured one by 4 percentage points in the median, but by 19 to 28 in copper, TiN and AuAl₂, and in an earlier test by 38 in VN."}, "notes": ["The spectrum is that of independent particles, without local fields or spin–orbit coupling. The free electrons' damping isn't calculated, but taken as 0.1 eV. The transitions between bands are smeared by 0.1 eV, and their lifetimes, which would smooth peaks and dips, are left out.", "A reflectance is a flat surface's at normal incidence, and the colour is that of its mirror reflection in daylight. They and ε are means over polarisations. The film is free-standing and has that mean ε, and the sunlight is AM1.5G. The sphere is far smaller than the wavelength, and a value for a range is a mean over photon energy.", "The lowest plasmon is taken as the first energy at which ε₁ rises through zero with an ε₂ under 2, or under 5 if that zero is sharp. The strongest peak of energy loss can lie far higher. Over 8 eV ε₁ often grazes zero, so the plasmon can be many eV wide, and another zero could have counted. Its energy hasn't been tested against measurement."], "values": {"unscreened_plasma_energy_of_free_electrons_eV": 3.31, "polarisation_of_plasmon_and_onset": "none, as they are those of the mean ε", "lowest_plasmon_eV": 14.94, "interband_onset_eV": null, "reflectance_percent": {"450 nm": 50, "550 nm": 56, "633 nm": 56, "650 nm": 57}, "permittivity_at_633_nm": {"ε1": 3.2, "ε2": 27}, "interband_ε2": {"0.5 eV": 51, "0.75 eV": 31, "1 eV": 28, "1.25 eV": 30, "1.5 eV": 32, "2 eV": 26, "3 eV": 13, "5 eV": 10}, "colour_CIELAB": {"L*": 79, "a*": -1, "b*": 6, "C*": 6}, "sunlight_absorbed_by_an_opaque_piece_percent": 44, "daylight_through_a_10_nm_film_percent": 19, "width_of_hyperbolic_range_eV": 0.0, "absorption_of_a_small_sphere_in_water_um2_per_um3": {"400 to 700 nm": 13, "700 to 1350 nm": 3.8}, "mean_interband_ε2_from_800_to_2500_nm": 32}, "structure": {"cell": {"a": 3.274, "c": 6.665}, "sites": [["Zr", "2g", 0, 0, 0.2432], ["Ru", "1c", 0.5, 0.5, 0], ["Zn", "1d", 0.5, 0.5, 0.5]], "relaxed_in": "r²SCAN", "starting_structure": "a calculated one from the Alexandria database"}, "ground_state": {"method": "r²SCAN", "program": "dft", "energy_above_hull_meV_per_atom": 35, "magnetic_order": "none"}, "notes_on_the_results": {"notes": ["The mean ε₁ first rises through zero at 0.71 eV, but with an ε₂ of 36 that is too damped to count as a plasmon. The lowest zero that is sharp, or has little loss, is the plasmon at 14.94 eV.", "Up to 8 eV, the mean ε₂ of the transitions between bands has a local peak of 19 at 4.0 eV. It is already over 1 at 0.3 eV, the lowest energy that is looked at, so no onset is given. A clear window, in which it stays under 1 just above the plasmon, is looked for only where the plasmon lies under 5 eV.", "The absorption of a small sphere of it in water has no strong, clear peak between 0.5 and 5 eV, but rises to 51 μm² per μm³ by 5 eV. The sphere's plasmon needs ε₁ near −3.5 and a small ε₂.", "From 0.51 eV to 0.78 eV, ε₁ is negative for one polarisation and positive for another, and that is the widest of several such stretches. But to count as hyperbolic it has to be larger in size than ε₂ in both, and no such range is 0.05 eV wide. Within that stretch it comes nearest at 0.62 eV, where ε is −13 + 51i across c and 8.9 + 32i along c."]}, "run_times": {"this_property": ["r²SCAN single point with independent-particle optics (4 atoms, 800 k-points, 400-point k-mesh for the optics, 64 bands, k·p interpolation between the k-points): 24 s on 4 vCPUs (AMD EPYC)."]}}